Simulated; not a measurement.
{"material": "amorphous SiO₂/largely crystalline HfO₂ with an oxide layer of 75% U and 25% Te", "family": "dipole layers between amorphous silica and largely crystalline hafnia", "design": {"dopant": "Te", "codopant": "U", "share": 75}, "added_cations_1e14_per_cm2": {"Te": 1.81, "U": 5.44}, "method": "Learned potentials made this structure. NEP89 quenched the two films, and PET-MAD relaxed them, and then, with every mass set to 25 u, melted the middle of the stack at 5000 K, held it at 3200 K for 4.5 ps, cooled it to 1400 K in 9 ps and then to 100 K, and relaxed it. r²SCAN at 500 eV (PAW, Γ point, dipole correction) then relaxed it for up to 12 steps, towards 0.12 eV/Å. Atoms tagged 0 stayed where the potentials put them, and those tagged 2 moved as one body. The undoped stacks' and crystalline oxides' values were calculated beforehand in the DFT code, with the same PAW files. A threshold shift is the vacuum step of a blank, which is the same stack with a layer of HfO₂, less this stack's.", "check_against_measurements": "This method missed its check: for six elements, differences between mean shifts were 0.32 V off, where 0.25 was allowed and predicting no change gives 0.44. That supports a large change's direction, and not its size. The other quantities are unchecked. No measured shift was compared for Te. No measured shift was compared for U.", "limits": "There is no silicon channel, gate metal or fixed charge, and the layer was put at the interface by hand. The potentials have no explicit long-range electrostatics. PET-MAD's energies favour large dipoles more than r²SCAN's do, so it probably exaggerates differences between layers. The slab's free faces can set its gap. The melt's height is fixed by an assumed volume for each oxide, which the added thickness mostly repeats.", "note": "This is one small glass. Its step scatters from glass to glass by 0.6 to 1.2 V, depending on the layer, so only the mean of many is a prediction. A state's shares are as the DFT code divides it among the atoms, and another division would give other shares.", "zero_of_the_shifts": "The blank only adds HfO₂ to HfO₂, which should shift nothing, yet its vacuum step lies 0.26 ± 0.05 V from that of the stack with no layer, for an unknown cause. So the zero of these shifts is unsure by about that much, and those from the blank were mostly more negative than the measured ones.", "threshold_shift_of_all_cells_V": {"mean": -0.305, "standard_error": 0.071, "cells": 121, "mean_from_the_stack_with_no_layer": -0.029}, "r2SCAN": {"vacuum_step_hafnia_less_silica_eV": -1.433, "slab_gap_eV": 1.853, "highest_filled_state_shares": {"O": 0.91, "Si": 0.01, "Hf": 0.01, "U": 0.06, "Te": 0.0}, "lowest_empty_state_shares": {"O": 0.09, "Si": 0.0, "Hf": 0.0, "U": 0.9, "Te": 0.0}, "threshold_shift_V": -0.428, "largest_force_left_eV_per_angstrom": 0.093, "dopants": {"Te": {"effective_coordination_number": 2.99, "oxygen_bond_angstrom": 1.896, "share_of_its_oxygens_on_Si": 0.83, "share_of_its_oxygens_on_Hf": 0.0}, "U": {"effective_coordination_number": 4.22, "oxygen_bond_angstrom": 1.996, "share_of_its_oxygens_on_Si": 0.38, "share_of_its_oxygens_on_Hf": 0.41}}, "Si_O_Si_bridges": 36, "oxygens_on_one_Si": 24, "O_O_bonds": 0}, "structure_from_the_learned_potentials": {"cell_angstrom": [10.5, 10.5, 30.0], "elements": "O O O O Si O Si O O O O O Si O O Si Si Si O Si Si O O O Si O Si O O Si O O O Si O O O O O Si Si O O Si O O O O O Si Si O O O O O O Si Si O Si O O O Si Si O O Si O O Si O Hf Hf O O O O O O O O O O O O Hf O O Hf Hf O O O Hf Hf O O Hf O Hf Hf O Hf Hf Hf Hf O O Hf O Hf O O O O O O O O O O Hf O O O O Hf Hf Hf Hf O O O O Hf O Hf O O Hf O O U U O O U O O U O Te O O O O O O O O O U O O O O O O O U Te O", "tags": "010011110010000101000110111100010010000011101100100010111111000110101101212112222211122112221222111211121121112222121111211121222112122222212111111111111111111111111111111111", "positions_angstrom": [[7.958, 3.794, 7.526], [6.229, 8.747, 9.97], [5.118, 6.359, 5.226], [9.864, 5.05, 5.975], [2.939, 9.629, 9.454], [0.902, 2.865, 9.705], [5.561, 6.449, 12.932], [5.809, 0.7, 17.49], [9.252, 0.925, 7.677], [0.346, 1.408, 5.544], [6.326, 5.7, 11.685], [6.62, 9.999, 7.54], [1.799, 3.466, 8.488], [5.679, 4.941, 7.314], [5.818, 0.955, 5.367], [0.652, 6.423, 11.496], [1.825, 1.175, 6.222], [3.521, 8.995, 17.606], [1.164, 7.209, 6.433], [4.845, 2.131, 5.917], [5.746, 4.946, 5.682], [6.339, 4.117, 9.574], [3.764, 3.522, 11.646], [1.703, 10.051, 6.227], [1.004, 1.356, 10.376], [3.371, 9.07, 13.299], [8.864, 9.451, 17.405], [9.034, 4.633, 16.36], [5.318, 7.782, 7.555], [0.31, 5.913, 7.007], [3.46, 8.271, 5.881], [7.836, 9.517, 16.157], [8.858, 8.914, 8.706], [5.643, 9.071, 8.489], [3.087, 8.599, 10.689], [2.117, 8.838, 8.306], [7.311, 4.863, 5.217], [4.976, 3.59, 5.165], [1.847, 2.175, 7.51], [2.095, 8.552, 6.707], [9.146, 7.38, 9.26], [7.525, 1.155, 13.056], [8.149, 3.701, 13.575], [9.296, 1.217, 6.048], [8.517, 9.09, 11.896], [3.293, 3.828, 8.983], [4.357, 10.012, 8.807], [9.771, 6.56, 8.032], [7.827, 6.496, 9.678], [6.4, 3.652, 7.998], [5.002, 7.804, 5.955], [8.697, 2.614, 5.472], [10.245, 7.272, 10.459], [8.28, 0.032, 5.498], [10.265, 0.405, 9.978], [5.579, 10.186, 14.376], [4.043, 6.738, 12.27], [8.968, 0.05, 9.047], [7.58, 2.253, 14.23], [5.342, 5.475, 14.178], [6.719, 10.214, 5.902], [3.318, 1.574, 5.644], [5.481, 2.404, 7.428], [8.487, 4.247, 10.918], [4.342, 10.365, 13.387], [8.514, 4.124, 6.029], [2.313, 0.532, 9.901], [6.064, 8.851, 5.278], [7.263, 5.185, 10.462], [1.737, 5.5, 10.629], [1.253, 4.799, 7.739], [2.992, 7.994, 12.182], [6.25, 2.385, 23.011], [6.107, 7.527, 19.526], [7.714, 2.383, 24.404], [2.112, 5.749, 19.186], [10.166, 4.111, 21.117], [0.996, 5.886, 23.014], [0.997, 9.39, 23.011], [0.999, 2.389, 23.02], [8.972, 9.399, 22.813], [3.76, 7.639, 24.77], [7.501, 2.518, 19.059], [7.472, 5.884, 19.181], [7.445, 0.662, 20.782], [6.567, 4.131, 24.833], [3.724, 9.4, 22.814], [0.993, 4.083, 19.414], [2.299, 7.951, 17.745], [3.759, 4.137, 24.78], [5.136, 7.634, 23.304], [7.719, 5.882, 24.402], [1.188, 1.564, 16.623], [1.322, 7.638, 24.823], [8.975, 2.386, 22.821], [5.13, 0.636, 23.303], [6.189, 4.156, 19.529], [0.294, 3.044, 14.288], [6.503, 4.535, 17.312], [10.381, 0.639, 23.306], [8.597, 1.9, 15.47], [6.247, 8.573, 15.442], [3.458, 9.421, 20.766], [6.572, 7.634, 24.829], [3.446, 5.862, 20.705], [1.116, 0.709, 18.632], [7.719, 9.387, 24.4], [3.458, 2.335, 20.645], [9.963, 0.703, 21.188], [2.296, 0.523, 20.599], [2.469, 5.886, 24.4], [6.246, 9.385, 23.014], [2.467, 2.387, 24.408], [9.006, 4.138, 24.777], [4.901, 4.143, 21.185], [1.315, 0.636, 24.832], [10.148, 2.439, 19.009], [4.939, 2.523, 19.234], [2.348, 7.749, 20.624], [0.884, 4.083, 17.274], [9.006, 0.635, 24.778], [10.159, 7.565, 21.125], [7.648, 4.155, 20.957], [8.834, 5.913, 20.726], [6.564, 0.636, 24.829], [3.323, 1.102, 13.632], [3.757, 0.639, 24.776], [1.318, 4.14, 24.835], [10.384, 7.638, 23.301], [8.885, 2.437, 20.638], [9.143, 9.373, 20.665], [10.383, 4.135, 23.309], [2.812, 10.409, 17.93], [8.974, 5.888, 22.817], [9.011, 7.64, 24.77], [3.726, 5.883, 22.817], [2.468, 9.39, 24.398], [3.724, 2.391, 22.822], [5.131, 4.132, 23.308], [9.522, 7.931, 17.539], [6.248, 5.882, 23.018], [0.916, 7.442, 19.067], [4.469, 8.714, 16.354], [4.833, 0.575, 21.07], [10.247, 2.803, 16.385], [8.061, 6.168, 17.067], [7.55, 6.843, 15.338], [10.15, 5.563, 12.485], [6.95, 9.928, 11.709], [1.983, 4.599, 13.18], [4.956, 5.884, 19.349], [2.355, 2.847, 13.362], [2.195, 2.476, 19.064], [3.634, 4.962, 10.5], [1.169, 1.693, 11.942], [7.676, 7.768, 20.781], [3.332, 3.249, 15.145], [3.973, 5.296, 16.754], [6.585, 7.55, 17.505], [6.152, 2.754, 14.896], [1.498, 7.444, 12.415], [10.055, 5.799, 19.091], [2.384, 4.078, 21.001], [6.325, 0.741, 19.189], [5.066, 0.091, 11.884], [7.713, 0.502, 9.97], [0.332, 9.397, 19.485], [6.168, 7.898, 13.337], [7.957, 9.576, 18.852], [4.609, 8.994, 18.994], [9.88, 0.182, 17.486], [4.996, 4.125, 15.87], [9.63, 3.713, 12.391], [4.881, 7.688, 21.213]]}, "structure_after_r2SCAN": {"cell_angstrom": [10.5, 10.5, 30.0], "elements": "O O O O Si O Si O O O O O Si O O Si Si Si O Si Si O O O Si O Si O O Si O O O Si O O O O O Si Si O O Si O O O O O Si Si O O O O O O Si Si O Si O O O Si Si O O Si O O Si O Hf Hf O O O O O O O O O O O O Hf O O Hf Hf O O O Hf Hf O O Hf O Hf Hf O Hf Hf Hf Hf O O Hf O Hf O O O O O O O O O O Hf O O O O Hf Hf Hf Hf O O O O Hf O Hf O O Hf O O U U O O U O O U O Te O O O O O O O O O U O O O O O O O U Te O", "tags": "010011110010000101000110111100010010000011101100100010111111000110101101212112222211122112221222111211121121112222121111211121222112122222212111111111111111111111111111111111", "positions_angstrom": [[7.958, 3.794, 7.526], [6.246, 8.768, 9.965], [5.118, 6.359, 5.226], [9.864, 5.05, 5.975], [2.944, 9.63, 9.444], [0.909, 2.862, 9.721], [5.68, 6.515, 12.873], [6.178, 0.604, 17.187], [9.252, 0.925, 7.677], [0.346, 1.408, 5.544], [6.368, 5.634, 11.679], [6.62, 9.999, 7.54], [1.799, 3.466, 8.488], [5.679, 4.941, 7.314], [5.818, 0.955, 5.367], [0.712, 6.54, 11.42], [1.825, 1.175, 6.222], [3.853, 8.974, 17.326], [1.164, 7.209, 6.433], [4.845, 2.131, 5.917], [5.746, 4.946, 5.682], [6.314, 4.144, 9.56], [3.774, 3.65, 11.644], [1.703, 10.051, 6.227], [1.01, 1.323, 10.338], [3.484, 9.151, 13.289], [9.241, 9.466, 17.077], [9.296, 4.646, 16.068], [5.318, 7.782, 7.555], [0.31, 5.913, 7.007], [3.46, 8.271, 5.881], [8.21, 9.521, 15.835], [8.858, 8.914, 8.706], [5.643, 9.071, 8.489], [3.091, 8.63, 10.703], [2.117, 8.838, 8.306], [7.311, 4.863, 5.217], [4.976, 3.59, 5.165], [1.847, 2.175, 7.51], [2.095, 8.552, 6.707], [9.194, 7.413, 9.259], [7.697, 1.304, 12.846], [8.334, 3.82, 13.455], [9.296, 1.217, 6.048], [8.585, 9.236, 11.792], [3.288, 3.841, 8.997], [4.357, 10.012, 8.807], [9.771, 6.56, 8.032], [7.902, 6.518, 9.741], [6.4, 3.652, 7.998], [5.002, 7.804, 5.955], [8.697, 2.614, 5.472], [10.371, 7.451, 10.385], [8.28, 0.032, 5.498], [10.267, 0.39, 9.958], [5.852, 10.199, 14.189], [4.138, 6.796, 12.277], [8.971, 0.044, 9.025], [7.703, 2.368, 14.046], [5.547, 5.709, 14.253], [6.719, 10.214, 5.902], [3.318, 1.574, 5.644], [5.481, 2.404, 7.428], [8.491, 4.146, 10.736], [4.493, 10.429, 13.368], [8.514, 4.124, 6.029], [2.321, 0.553, 9.819], [6.064, 8.851, 5.278], [7.282, 5.181, 10.418], [1.795, 5.629, 10.539], [1.253, 4.799, 7.739], [3.069, 8.046, 12.207], [6.574, 2.353, 22.714], [6.395, 7.468, 19.229], [8.039, 2.351, 24.106], [2.359, 5.738, 18.933], [10.47, 4.089, 20.809], [1.321, 5.854, 22.717], [1.322, 9.358, 22.713], [1.324, 2.357, 22.723], [9.297, 9.367, 22.516], [4.085, 7.607, 24.472], [7.816, 2.456, 18.764], [7.739, 5.839, 18.88], [7.815, 0.618, 20.507], [6.891, 4.099, 24.536], [4.048, 9.368, 22.517], [1.286, 4.05, 19.122], [2.625, 7.953, 17.519], [4.084, 4.105, 24.483], [5.461, 7.602, 23.007], [8.044, 5.85, 24.105], [1.599, 1.651, 16.451], [1.646, 7.606, 24.526], [9.3, 2.354, 22.524], [5.455, 0.604, 23.006], [6.498, 4.11, 19.229], [0.486, 2.672, 14.301], [6.709, 4.494, 17.014], [10.705, 0.607, 23.008], [8.575, 2.006, 15.37], [6.596, 8.56, 15.219], [3.784, 9.362, 20.493], [6.897, 7.602, 24.532], [3.723, 5.834, 20.422], [1.527, 0.68, 18.381], [8.044, 9.355, 24.102], [3.8, 2.333, 20.364], [10.318, 0.677, 20.911], [2.658, 0.486, 20.281], [2.794, 5.854, 24.102], [6.571, 9.353, 22.717], [2.792, 2.355, 24.111], [9.331, 4.106, 24.48], [5.212, 4.072, 20.873], [1.64, 0.604, 24.535], [10.472, 2.329, 18.764], [5.261, 2.456, 18.908], [2.659, 7.729, 20.348], [0.992, 4.014, 17.06], [9.331, 0.603, 24.481], [10.471, 7.54, 20.803], [7.953, 4.121, 20.654], [9.132, 5.888, 20.42], [6.888, 0.604, 24.532], [3.588, 1.186, 13.806], [4.082, 0.607, 24.479], [1.643, 4.108, 24.537], [10.709, 7.606, 23.004], [9.187, 2.384, 20.369], [9.458, 9.386, 20.363], [10.708, 4.103, 23.012], [3.188, 10.416, 17.586], [9.298, 5.856, 22.52], [9.336, 7.608, 24.473], [4.051, 5.851, 22.52], [2.792, 9.358, 24.101], [4.048, 2.359, 22.525], [5.456, 4.1, 23.011], [9.901, 7.953, 17.255], [6.572, 5.85, 22.72], [1.179, 7.435, 18.777], [4.783, 8.637, 16.079], [5.192, 0.538, 20.764], [10.428, 2.564, 16.265], [8.414, 6.144, 16.773], [7.977, 6.866, 15.047], [10.031, 5.704, 12.218], [6.99, 10.018, 11.655], [1.554, 4.339, 12.776], [5.239, 5.843, 19.08], [2.389, 2.763, 13.236], [2.54, 2.476, 18.793], [3.66, 5.036, 10.435], [1.228, 1.557, 11.919], [7.989, 7.768, 20.424], [3.38, 3.783, 14.672], [4.106, 5.088, 16.789], [6.94, 7.563, 17.202], [6.203, 2.853, 14.542], [1.584, 7.442, 12.447], [10.302, 5.788, 18.766], [2.698, 4.054, 20.724], [6.626, 0.69, 18.918], [5.09, 0.182, 11.823], [7.705, 0.538, 9.909], [0.652, 9.407, 19.181], [6.376, 7.948, 13.146], [8.357, 9.663, 18.514], [4.947, 8.977, 18.701], [10.284, 0.197, 17.082], [5.125, 4.128, 15.696], [9.693, 3.827, 12.155], [5.203, 7.665, 20.914]]}, "run_times": ["melt and quench of 2 cells with the learned potential PET-MAD, 64 runs (174 atoms): 2,227 to 6,177 s each on 4 vCPUs (AMD EPYC, Intel Xeon).", "r²SCAN relaxation, 127 runs (174 atoms): 573 to 6,241 s each on 16 vCPUs (AMD EPYC, Intel Xeon).", "HSE06 single point, 4 runs (174 atoms): 844 to 1,177 s each on 16 vCPUs (AMD EPYC)."]}